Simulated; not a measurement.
{"material": "amorphous Si₆₃Ba₂₀B₁₇ oxide", "nominal_atomic_percent": {"B": 6.26, "Ba": 7.37, "O": 63.17, "Si": 23.2}, "how_its_cells_were_made": "The learned potential PET-MAD-S 1.6 cooled 6 melts of about 99 atoms (starting temperature 4100 to 4400 K) at 110 to 120 K/ps, with its pressure corrected to DFT's, to 45% of their starting temperature, and then to 300 K in a few ps. VASP, in r²SCAN+rVV10 without spin, then relaxed each glass's atoms and volume at 0 K. Springs kept the hot anions from pairing. So fast a quench leaves more disorder than a real glass has, and the composition may really crystallise or unmix.", "cell": "Number 5 of 6. One cell's values scatter about the glass's.", "atoms_in_the_cell": {"B": 6, "Ba": 8, "O": 63, "Si": 23}, "structure": {"method": "A learned potential's quench, last relaxed in r²SCAN+rVV10 by our DFT code.", "cubic_cell_side_angstrom": 11.469, "positions_angstrom": {"B": [[8.41, 2.39, 3.77], [8.83, 9.29, 6.67], [10.8, 1.64, 9.52], [11.35, 6.3, 4.39], [5.23, 4.98, 2.69], [2.4, 4.2, 0.05]], "Ba": [[10.4, 6.93, 10.23], [7.91, 1.38, 0.16], [8.66, 5.58, 1.95], [2.32, 6.03, 8.51], [3.61, 0.09, 2.56], [7.67, 10.79, 4.08], [6.44, 6.96, 5.53], [0.09, 2.64, 3.26]], "O": [[7.02, 3.38, 10.72], [8.89, 1.58, 2.85], [0.22, 9.7, 9.02], [4.94, 0.3, 7.57], [7.14, 7.73, 3.14], [0.79, 1.4, 9.67], [2.63, 2.62, 2.74], [4.02, 4.87, 3.34], [1.41, 7.11, 10.79], [0.66, 8.99, 3.18], [3.91, 7.12, 11.28], [5.19, 1.54, 0.94], [10.41, 10.54, 4.38], [10.5, 5.27, 4.24], [2.61, 3.51, 5.26], [7.98, 9.63, 1.41], [0.74, 10.86, 11.29], [10.33, 2.7, 10.42], [10.34, 10.38, 1.88], [5.69, 9.88, 2.54], [3.49, 3.42, 11.25], [5.84, 5.78, 10.39], [1.9, 8.46, 7.22], [5.46, 5.62, 1.54], [7.2, 2.07, 4.43], [11.0, 3.74, 6.06], [7.17, 4.82, 8.43], [10.11, 0.36, 9.91], [11.22, 7.24, 5.38], [9.88, 7.7, 1.35], [8.4, 5.64, 10.76], [3.88, 9.81, 6.06], [2.48, 7.69, 1.88], [8.96, 3.61, 4.14], [4.83, 1.71, 9.77], [10.83, 1.23, 5.75], [4.03, 7.13, 6.62], [9.14, 5.88, 6.21], [3.94, 2.75, 7.49], [10.68, 4.12, 1.2], [2.5, 5.25, 0.91], [2.7, 8.13, 4.53], [6.56, 2.3, 7.82], [1.34, 2.4, 7.21], [6.26, 4.14, 5.97], [10.43, 1.99, 8.19], [9.34, 10.62, 6.69], [3.03, 0.86, 5.91], [7.67, 9.07, 6.08], [1.01, 0.15, 3.05], [9.63, 8.3, 7.25], [8.64, 3.47, 6.59], [6.25, 7.89, 0.62], [9.9, 9.5, 10.95], [1.21, 4.04, 10.81], [0.94, 6.39, 3.53], [2.91, 0.87, 11.37], [6.34, 4.42, 3.36], [2.53, 10.82, 8.09], [0.53, 10.5, 6.5], [0.61, 1.93, 0.72], [4.76, 2.56, 4.33], [11.28, 6.32, 7.87]], "Si": [[9.54, 9.21, 1.09], [5.08, 1.8, 8.21], [6.16, 3.3, 4.57], [3.6, 11.16, 6.91], [10.65, 11.09, 5.88], [5.38, 6.6, 0.21], [2.74, 2.39, 6.44], [10.34, 6.91, 6.74], [7.19, 4.83, 10.12], [11.44, 10.44, 3.08], [9.59, 4.41, 5.51], [1.25, 9.86, 7.78], [3.43, 3.41, 3.82], [3.14, 8.32, 6.09], [1.31, 0.91, 11.12], [2.45, 6.84, 0.49], [11.36, 3.29, 0.04], [11.22, 2.37, 6.89], [4.19, 1.94, 11.26], [6.66, 8.73, 1.98], [7.23, 3.69, 7.29], [10.98, 10.51, 10.27], [1.71, 7.8, 3.29]]}}, "density": {"method": "The volume that VASP's r²SCAN+rVV10 gave after the learned potential's quench.", "known_error": "It was 4% from the measured density (root mean square) in 45 oxide glasses and dense films.", "g_per_cm3": 3.1}, "thermal_conductivity": {"method": "Calculated by the harmonic theory of Allen and Feldman, in r²SCAN+rVV10 without spin, by our plane-wave PAW DFT code. That relaxed the cell's atoms again at its volume, to 0.003 eV/Å, and found its force constants by perturbation theory, at 500 eV and Γ. They were interpolated to 4×4×4 wavevectors, with the long-ranged forces of the Born charges. A mode's diffusivity sums its couplings to the others by the heat flux, and we gave that sum's delta function a Gaussian's standard deviation of 1.4 meV, which is four spacings of the lower half of the modes. The modes have Bose–Einstein statistics, and the structure is frozen at every temperature. Anharmonicity, the long free paths of sound waves, any electrons' heat and a film's interfaces are left out.", "known_error": "It usually reads low, and it failed its check on films. For about 55 bulk oxide glasses at room temperature, it gave a median 0.8 of the measured value, and 0.65 to 1.1 for eight in ten. About a quarter of those were measured as diffusivities, which we multiplied by our own heat capacities. For 19 oxide and nitride films the median was 0.8 too, but that range was 0.5 to 1.6, and it predicted the changes between one laboratory's films no better than assuming none. In–Zn and In–Ga–Zn oxides read 0.45 to 0.75, and no oxide of Hf or Zr could be checked. Other temperatures are nearly unchecked, and the cold values can be much lower still, as Si₃N₄'s was at 100 K.", "cautions": ["Some of these results are doubtful; see the notes after them."], "at_300_k_w_per_m_k": 0.553, "along_x_y_and_z_at_300_k_w_per_m_k": [0.505, 0.524, 0.629], "by_temperature_w_per_m_k": {"100 K": 0.299, "150 K": 0.394, "200 K": 0.463, "250 K": 0.513, "300 K": 0.553, "400 K": 0.609, "500 K": 0.645, "600 K": 0.669}, "notes_on_the_results": {"cautions": ["In this cell, some interpolated modes away from Γ are imaginary, and are left out."]}}, "dielectric_response": {"method": "Perturbation theory in r²SCAN+rVV10 by our DFT code, on a shifted 2×2×2 mesh, with the ions' part from the harmonic modes at Γ. One soft mode can dominate that part in a cell.", "known_error": "These weren't themselves checked against measurements. In 356 oxide cells both constants were a median 2% above those of a method in VASP, whose static constant erred by about 25% against measured oxides. That one was 1.6 to 1.8 times too high for five of nine films with much La or Zr, and only 0.4 to 0.6 of the four highest measured constants, those of Nb₂O₅, SrTa₂O₆, LaLuO₃ and a bismuth borate.", "electronic_dielectric_constant": 2.43, "static_dielectric_constant": 6.88, "mean_born_charges_e": {"B": 2.15, "Ba": 2.58, "O": -1.69, "Si": 3.16}}, "run_times": ["r²SCAN+rVV10 relaxation, perturbation theory with a field and Allen–Feldman sums in our DFT code (100 atoms): 473 s on 16 vCPUs (AMD EPYC)."]}